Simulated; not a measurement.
{"material": "amorphous SiO₂/largely crystalline HfO₂ with an oxide layer of 75% Sc and 25% V", "family": "dipole layers between amorphous silica and largely crystalline hafnia", "design": {"dopant": "V", "codopant": "Sc", "share": 75}, "added_cations_1e14_per_cm2": {"Sc": 5.44, "V": 1.81}, "method": "Learned potentials made this structure. NEP89 quenched the two films, and PET-MAD relaxed them, and then, with every mass set to 25 u, melted the middle of the stack at 5000 K, held it at 3200 K for 4.5 ps, cooled it to 1400 K in 9 ps and then to 100 K, and relaxed it. r²SCAN at 500 eV (PAW, Γ point, dipole correction) then relaxed it for up to 12 steps, towards 0.12 eV/Å. Atoms tagged 0 stayed where the potentials put them, and those tagged 2 moved as one body. The undoped stacks' and crystalline oxides' values were calculated beforehand in the DFT code, with the same PAW files. A threshold shift is the vacuum step of a blank, which is the same stack with a layer of HfO₂, less this stack's.", "check_against_measurements": "This method missed its check: for six elements, differences between mean shifts were 0.32 V off, where 0.25 was allowed and predicting no change gives 0.44. That supports a large change's direction, and not its size. The other quantities are unchecked. Measured with Sc alone, in other stacks: −0.05 V for a whole film of its oxide, with fixed charge taken out (Adachi et al., ECS Transactions 11(4), 157, 2007). No measured shift was compared for V.", "limits": "There is no silicon channel, gate metal or fixed charge, and the layer was put at the interface by hand. The potentials have no explicit long-range electrostatics. PET-MAD's energies favour large dipoles more than r²SCAN's do, so it probably exaggerates differences between layers. The slab's free faces can set its gap. The melt's height is fixed by an assumed volume for each oxide, which the added thickness mostly repeats.", "note": "This is one small glass. Its step scatters from glass to glass by 0.6 to 1.2 V, depending on the layer, so only the mean of many is a prediction. A state's shares are as the DFT code divides it among the atoms, and another division would give other shares.", "zero_of_the_shifts": "The blank only adds HfO₂ to HfO₂, which should shift nothing, yet its vacuum step lies 0.26 ± 0.05 V from that of the stack with no layer, for an unknown cause. So the zero of these shifts is unsure by about that much, and those from the blank were mostly more negative than the measured ones. This layer's mean shift is negative from the blank and positive from the stack with no layer, so the calculation doesn't show which way it moves a threshold.", "threshold_shift_of_all_cells_V": {"mean": -0.195, "standard_error": 0.083, "cells": 126, "mean_from_the_stack_with_no_layer": 0.074}, "r2SCAN": {"vacuum_step_hafnia_less_silica_eV": -1.542, "slab_gap_eV": 2.768, "highest_filled_state_shares": {"O": 0.95, "Si": 0.02, "Hf": 0.02, "Sc": 0.01, "V": 0.0}, "lowest_empty_state_shares": {"O": 0.27, "Si": 0.01, "Hf": 0.01, "Sc": 0.04, "V": 0.68}, "threshold_shift_V": 0.371, "largest_force_left_eV_per_angstrom": 0.068, "dopants": {"Sc": {"effective_coordination_number": 5.22, "oxygen_bond_angstrom": 2.104, "share_of_its_oxygens_on_Si": 0.17, "share_of_its_oxygens_on_Hf": 0.7}, "V": {"effective_coordination_number": 3.78, "oxygen_bond_angstrom": 1.712, "share_of_its_oxygens_on_Si": 0.25, "share_of_its_oxygens_on_Hf": 0.12}}, "Si_O_Si_bridges": 44, "oxygens_on_one_Si": 8, "O_O_bonds": 0}, "structure_from_the_learned_potentials": {"cell_angstrom": [10.5, 10.5, 29.0], "elements": "O O O O O Si Si O O O O O O O Si O O Si O O O Si Si Si Si O O Si O O O Si O Si O O O O O O O Si O O O Si O Si O O Si Si O O Si O Si O O Si Si O O O Si O Si O O Si O Si Hf Hf Hf Hf Hf O O O O Hf O O Hf O Hf Hf Hf O O O O Hf O Hf O O O O O O O O O O O O O O O Hf Hf O Hf O Hf O O O Hf O Hf O O O O Hf O Hf O Hf Hf Hf O O O O O O O O O Hf O O Sc O Sc V Sc O Sc O V O Sc Sc O O O O O O O O", "tags": "1110111100111110000111101000101100000110110110000100000100101100011000012121212121222121221112221112222122112112122122121111221111112122122122111111111111111111111111", "positions_angstrom": [[3.593, 7.977, 13.081], [2.342, 8.066, 10.751], [1.978, 4.498, 10.132], [6.349, 4.383, 5.795], [6.964, 8.943, 9.395], [4.79, 6.852, 13.353], [1.366, 3.735, 11.45], [5.348, 6.358, 11.898], [3.03, 7.819, 6.148], [0.044, 4.913, 8.526], [0.068, 0.238, 10.057], [1.631, 10.033, 12.26], [8.019, 10.101, 11.706], [7.523, 4.901, 11.226], [2.196, 8.482, 12.341], [4.617, 9.996, 6.316], [5.6, 1.878, 5.802], [1.66, 4.864, 8.582], [2.139, 3.711, 7.55], [3.565, 1.668, 12.944], [7.618, 7.49, 11.542], [7.276, 0.909, 12.341], [2.492, 9.052, 9.439], [7.954, 4.515, 6.06], [6.678, 6.256, 10.982], [3.749, 8.804, 8.496], [10.024, 2.492, 7.481], [2.183, 3.877, 5.929], [6.683, 2.882, 9.788], [4.959, 3.397, 7.875], [1.063, 7.727, 13.273], [7.838, 3.384, 10.775], [3.728, 3.622, 5.499], [8.817, 10.15, 6.196], [9.662, 0.844, 5.464], [1.021, 2.878, 5.334], [1.15, 9.013, 8.494], [8.035, 2.319, 11.976], [6.411, 6.461, 9.386], [2.187, 6.271, 7.987], [10.458, 4.113, 12.126], [4.676, 1.996, 11.809], [5.723, 0.973, 8.274], [9.406, 8.527, 9.97], [2.644, 0.065, 9.994], [6.803, 7.678, 8.346], [1.872, 5.429, 5.52], [10.202, 9.527, 8.978], [5.679, 7.827, 7.177], [5.256, 3.363, 12.476], [5.149, 3.364, 6.247], [10.038, 2.383, 5.853], [9.385, 9.998, 7.697], [8.171, 4.303, 7.675], [5.798, 0.552, 6.692], [4.253, 2.24, 10.234], [9.48, 3.697, 8.423], [8.848, 3.365, 5.313], [1.427, 2.117, 11.237], [4.233, 8.568, 6.982], [7.982, 8.833, 10.69], [9.184, 3.22, 9.901], [7.244, 10.468, 6.312], [8.555, 5.945, 5.543], [9.135, 7.288, 6.262], [5.792, 0.805, 11.729], [5.361, 2.356, 9.054], [8.223, 7.359, 7.621], [0.26, 7.228, 6.44], [1.817, 6.752, 6.475], [8.934, 8.699, 5.461], [1.41, 0.548, 10.949], [0.954, 1.368, 23.25], [4.904, 4.96, 19.58], [3.548, 3.118, 22.166], [2.508, 6.559, 17.734], [8.797, 6.618, 22.142], [1.295, 7.404, 16.193], [2.432, 4.867, 21.87], [6.206, 6.616, 19.827], [7.677, 4.869, 21.858], [2.198, 3.177, 17.404], [4.919, 3.122, 23.639], [7.361, 10.112, 23.676], [6.213, 1.366, 23.262], [9.03, 10.137, 20.036], [3.549, 6.62, 22.163], [7.622, 10.112, 18.249], [8.795, 10.118, 22.141], [2.106, 3.116, 23.687], [3.672, 6.547, 19.924], [0.972, 6.82, 19.21], [9.285, 8.058, 14.951], [6.214, 4.868, 23.259], [10.163, 3.118, 23.617], [0.958, 4.866, 23.252], [1.032, 3.099, 19.313], [9.598, 2.692, 14.625], [6.362, 4.609, 18.22], [4.958, 1.374, 21.68], [4.959, 8.368, 21.679], [7.362, 6.618, 23.673], [2.104, 6.618, 23.679], [3.669, 10.277, 19.91], [7.678, 8.367, 21.855], [10.206, 1.371, 21.661], [6.429, 1.699, 18.332], [6.69, 10.233, 16.467], [10.206, 8.372, 21.662], [3.257, 8.428, 18.284], [4.221, 6.837, 16.543], [6.215, 8.366, 23.257], [7.613, 6.53, 18.355], [7.362, 3.119, 23.675], [0.958, 8.369, 23.25], [4.791, 3.154, 15.683], [3.547, 10.121, 22.162], [4.918, 10.121, 23.634], [6.198, 8.212, 17.938], [2.103, 10.119, 23.683], [2.702, 10.385, 17.971], [9.012, 6.577, 20.016], [4.996, 1.323, 19.648], [6.187, 10.041, 19.696], [10.164, 6.619, 23.617], [4.918, 6.62, 23.639], [9.016, 3.098, 19.942], [4.94, 8.313, 19.536], [1.18, 4.92, 17.616], [3.804, 3.463, 13.912], [4.169, 3.139, 20.113], [10.44, 4.89, 19.355], [8.795, 3.119, 22.142], [10.419, 1.317, 19.342], [2.43, 1.37, 21.867], [10.206, 4.866, 21.664], [7.55, 4.439, 14.168], [2.433, 8.372, 21.869], [4.956, 4.873, 21.68], [0.967, 9.929, 19.156], [10.162, 10.124, 23.616], [7.677, 1.368, 21.864], [8.974, 1.225, 17.995], [10.214, 8.372, 19.564], [3.694, 4.722, 17.869], [2.057, 3.411, 15.386], [5.238, 5.13, 16.289], [5.98, 7.574, 14.246], [5.451, 1.354, 16.46], [7.934, 2.798, 14.548], [7.874, 6.447, 14.597], [8.965, 4.936, 18.012], [0.522, 4.011, 14.043], [7.216, 1.178, 13.952], [0.268, 7.312, 14.809], [7.41, 2.674, 16.151], [5.344, 8.586, 16.124], [7.954, 3.11, 18.141], [4.051, 10.165, 16.376], [7.088, 6.251, 16.326], [4.41, 5.493, 14.213], [3.814, 1.66, 17.972], [10.107, 5.729, 14.657], [2.272, 4.154, 12.767], [1.293, 1.322, 17.55], [8.776, 8.347, 18.112]]}, "structure_after_r2SCAN": {"cell_angstrom": [10.5, 10.5, 29.0], "elements": "O O O O O Si Si O O O O O O O Si O O Si O O O Si Si Si Si O O Si O O O Si O Si O O O O O O O Si O O O Si O Si O O Si Si O O Si O Si O O Si Si O O O Si O Si O O Si O Si Hf Hf Hf Hf Hf O O O O Hf O O Hf O Hf Hf Hf O O O O Hf O Hf O O O O O O O O O O O O O O O Hf Hf O Hf O Hf O O O Hf O Hf O O O O Hf O Hf O Hf Hf Hf O O O O O O O O O Hf O O Sc O Sc V Sc O Sc O V O Sc Sc O O O O O O O O", "tags": "1110111100111110000111101000101100000110110110000100000100101100011000012121212121222121221112221112222122112112122122121111221111112122122122111111111111111111111111", "positions_angstrom": [[3.57, 8.008, 12.999], [2.34, 8.077, 10.698], [1.995, 4.501, 10.109], [6.349, 4.383, 5.795], [6.948, 8.922, 9.415], [4.759, 6.874, 13.172], [1.303, 3.762, 11.385], [5.283, 6.367, 11.714], [3.03, 7.819, 6.148], [0.044, 4.913, 8.526], [0.044, 0.246, 10.044], [1.613, 10.051, 12.23], [7.968, 10.063, 11.729], [7.515, 4.878, 11.142], [2.176, 8.502, 12.267], [4.617, 9.996, 6.316], [5.6, 1.878, 5.802], [1.66, 4.864, 8.582], [2.139, 3.711, 7.55], [3.508, 1.674, 12.841], [7.623, 7.431, 11.522], [7.178, 0.871, 12.307], [2.49, 9.08, 9.416], [7.954, 4.515, 6.06], [6.668, 6.221, 10.902], [3.749, 8.804, 8.496], [10.024, 2.492, 7.481], [2.183, 3.877, 5.929], [6.668, 2.833, 9.781], [4.959, 3.397, 7.875], [1.032, 7.698, 13.117], [7.825, 3.354, 10.742], [3.728, 3.622, 5.499], [8.817, 10.15, 6.196], [9.662, 0.844, 5.464], [1.021, 2.878, 5.334], [1.15, 9.013, 8.494], [7.976, 2.299, 11.982], [6.42, 6.425, 9.318], [2.187, 6.271, 7.987], [10.386, 4.16, 12.025], [4.633, 1.974, 11.721], [5.723, 0.973, 8.274], [9.404, 8.529, 9.978], [2.62, 0.095, 9.971], [6.803, 7.678, 8.346], [1.872, 5.429, 5.52], [10.202, 9.527, 8.978], [5.679, 7.827, 7.177], [5.244, 3.334, 12.366], [5.149, 3.364, 6.247], [10.038, 2.383, 5.853], [9.385, 9.998, 7.697], [8.171, 4.303, 7.675], [5.798, 0.552, 6.692], [4.198, 2.237, 10.163], [9.48, 3.697, 8.423], [8.848, 3.365, 5.313], [1.366, 2.142, 11.208], [4.233, 8.568, 6.982], [7.975, 8.804, 10.696], [9.17, 3.162, 9.881], [7.244, 10.468, 6.312], [8.555, 5.945, 5.543], [9.135, 7.288, 6.262], [5.73, 0.763, 11.623], [5.344, 2.349, 9.034], [8.223, 7.359, 7.621], [0.26, 7.228, 6.44], [1.817, 6.752, 6.475], [8.934, 8.699, 5.461], [1.385, 0.572, 10.926], [0.966, 1.425, 22.87], [4.934, 5.007, 19.226], [3.561, 3.175, 21.785], [2.563, 6.606, 17.482], [8.809, 6.675, 21.762], [1.266, 7.56, 16.009], [2.444, 4.924, 21.489], [6.212, 6.679, 19.471], [7.689, 4.926, 21.477], [2.241, 3.217, 17.172], [4.932, 3.179, 23.258], [7.374, 10.169, 23.295], [6.226, 1.423, 22.881], [9.04, 10.197, 19.655], [3.562, 6.677, 21.782], [7.645, 10.165, 17.894], [8.807, 10.175, 21.761], [2.118, 3.172, 23.306], [3.675, 6.591, 19.54], [0.991, 6.873, 18.918], [9.249, 8.169, 14.687], [6.226, 4.925, 22.878], [10.176, 3.174, 23.237], [0.97, 4.922, 22.872], [1.039, 3.156, 18.98], [9.545, 2.69, 14.395], [6.407, 4.647, 17.91], [4.971, 1.431, 21.3], [4.971, 8.425, 21.298], [7.375, 6.675, 23.293], [2.116, 6.675, 23.298], [3.684, 10.34, 19.545], [7.69, 8.424, 21.474], [10.218, 1.428, 21.28], [6.467, 1.716, 17.956], [6.721, 10.242, 16.119], [10.219, 8.429, 21.282], [3.292, 8.5, 17.943], [4.274, 6.874, 16.287], [6.228, 8.422, 22.877], [7.635, 6.595, 18.007], [7.374, 3.176, 23.295], [0.97, 8.426, 22.869], [4.764, 3.202, 15.465], [3.559, 10.178, 21.781], [4.93, 10.178, 23.253], [6.253, 8.275, 17.605], [2.115, 10.175, 23.302], [2.72, 10.428, 17.598], [9.018, 6.633, 19.646], [5.016, 1.373, 19.263], [6.199, 10.094, 19.338], [10.177, 6.676, 23.236], [4.93, 6.676, 23.258], [9.024, 3.147, 19.576], [4.973, 8.378, 19.169], [1.228, 4.994, 17.31], [3.739, 3.497, 13.758], [4.171, 3.187, 19.734], [10.449, 4.962, 18.999], [8.807, 3.176, 21.762], [10.43, 1.358, 18.964], [2.443, 1.427, 21.487], [10.218, 4.923, 21.284], [7.616, 4.54, 13.838], [2.445, 8.428, 21.488], [4.969, 4.93, 21.299], [0.98, 9.968, 18.788], [10.174, 10.181, 23.235], [7.69, 1.424, 21.483], [9.002, 1.284, 17.607], [10.238, 8.43, 19.186], [3.729, 4.763, 17.549], [2.025, 3.419, 15.175], [5.288, 5.156, 16.014], [5.976, 7.617, 13.986], [5.51, 1.364, 16.051], [7.901, 2.896, 14.23], [7.896, 6.554, 14.276], [8.998, 4.992, 17.643], [0.462, 4.067, 13.947], [7.018, 1.213, 13.888], [0.228, 7.394, 14.655], [7.342, 2.862, 15.824], [5.356, 8.635, 15.804], [7.973, 3.167, 17.784], [4.083, 10.215, 16.011], [7.112, 6.289, 15.998], [4.397, 5.513, 14.014], [3.834, 1.686, 17.61], [10.076, 5.81, 14.542], [2.197, 4.231, 12.676], [1.308, 1.374, 17.238], [8.813, 8.394, 17.736]]}, "run_times": ["melt and quench of 2 cells with the learned potential PET-MAD, 64 runs (166 atoms): 2,687 to 6,491 s each on 4 vCPUs (AMD EPYC, Intel Xeon).", "r²SCAN relaxation, 128 runs (166 atoms): 112 to 1,077 s each on 16 vCPUs (AMD EPYC, Intel Xeon).", "HSE06 single point, 4 runs (166 atoms): 555 to 1,062 s each on 16 vCPUs (AMD EPYC, Intel Xeon)."]}